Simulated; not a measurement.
{"formula": "RbNa2TaO4", "space_group": "I-42m", "property": "relaxed structure and formation energy", "method": {"name": "r²SCAN", "program": "dft", "known_error": "On oxides and halides in our tests, it missed measured formation enthalpies by 0.07 eV per atom and volumes by 1% on average. Its competing phases and elements may have used any of our builds. Put on one zero, their energies agreed within 0.13 meV per atom in nine of ten, but about one magnetic run in fifty ended in another state."}, "notes": ["A learned potential took the relaxation's first steps, and DFT finished it. No distortion of lower symmetry was looked for, except any that an order of spins or orbitals brings, so the crystal may be unstable against one.", "The values with spin–orbit coupling rest on a further run, with no atom moved. All the others leave it out.", "The hull is built from a list of measured and predicted phases of these elements, in the same method. Most of those were relaxed by a learned potential and then loosely by DFT, which in a few left the potential's cell as it was.", "In our tests the cohesive energies of 22 transition metals missed by 0.4 eV per atom on average, and a compound carries its elements' errors in proportion.", "The formation energy is relative to bcc Rb, bcc Na, bcc Ta and O₂ molecules.", "Our list of phases has no other structure of this formula, so none was compared.", "In a wide-gap oxide of Ti, V, Nb, Ta, Mo or W, the gap in r²SCAN is typically 0 to 15% below the measured edge of absorption, by our tests."], "structure": {"cell": {"a": 5.921, "c": 7.659}, "sites": [["Rb", "2a", 0, 0, 0], ["Na", "4d", 0, 0.5, 0.25], ["Ta", "2b", 0, 0, 0.5], ["O", "8i", 0.1815, 0.1815, 0.3605]], "relaxed_in": "r²SCAN", "before_relaxation": {"source": "a calculated one from the Alexandria database", "space_group": "I-42m", "cell": {"a": 5.97, "c": 7.931}, "sites": [["Rb", "2a", 0, 0, 0], ["Na", "4d", 0, 0.5, 0.25], ["Ta", "2b", 0, 0, 0.5], ["O", "8i", 0.1821, 0.1821, 0.3642]]}}, "values": {"formation_energy_eV_per_atom": -2.452, "energy_above_hull_meV_per_atom": 35, "cohesive_energy_eV_per_atom": 5.23, "band_gap_eV": 4.6, "gap_is_direct": false, "least_direct_gap_eV": 4.72, "density_g_per_cm3": 4.66, "volume_Å3_per_atom": 16.78, "magnetic_order": "none", "formation_energy_with_spin_orbit_eV_per_atom": -2.451, "band_gap_with_spin_orbit_eV": 4.6, "least_direct_gap_with_spin_orbit_eV": 4.72, "dimensions_of_bonding": 3, "is_polar": false, "nearest_neighbours_Å": {"Ta–O": 1.86, "Na–O": 2.33, "Rb–O": 2.87}, "neighbours": {"Rb": "8 O (4 at 2.87 and 4 at 3.15 Å) [distorted RbO₈ triangular dodecahedron]", "Na": "4 O at 2.33 Å [NaO₄, with angles of 98 and 137°]", "Ta": "4 O at 1.86 Å [TaO₄ tetrahedron]", "O": "1 Ta at 1.86 Å, 2 Na at 2.33 Å and 2 Rb at 2.87 and 3.15 Å"}, "shortest_distances_of_other_pairs_Å": {"Rb–Na": 3.53, "Na–Ta": 3.53, "Rb–Ta": 3.83, "Na–Na": 3.83}, "lowest_mixture_of_other_formulas": [{"formula": "Na3TaO4", "space_group": "C2/m", "share_of_atoms": 0.667, "formation_energy_eV_per_atom": -2.521, "structure_is_by_analogy": true}, {"formula": "Rb3TaO4", "space_group": "Pnma", "share_of_atoms": 0.333, "formation_energy_eV_per_atom": -2.416, "structure_is_from": "Alexandria"}], "energy_above_that_mixture_meV_per_atom": 35}, "notes_on_the_results": {"notes": ["Through its 4 O, Na shares corners with 4 Na (Na–O–Na 128°) and 4 Ta. Through its 4 O, Ta shares corners with 8 Na. That count leaves out Rb.", "The relaxed crystal is itself among the listed phases, one from Alexandria.", "No moments survive from a start with parallel spins.", "The band gap is indirect, from the zone-boundary point k = (0.5, 0.5, 0) to Γ. The least direct gap lies at Γ. Here k is in the reciprocal axes of the conventional cell."]}, "run_times": {"relaxation_and_ground_state": ["The learned potential PET-MAD, first guess at the structure, which DFT may not use (8 atoms): 14 s on 4 vCPUs (AMD EPYC).", "r²SCAN single point, 3 runs (8 atoms): from 4 s (75 k-points) to 9 s (7×7×7 k-mesh) on 4 vCPUs, summing to 18 s.", "r²SCAN relaxation (8 atoms, 75 k-points, 6 steps): 5 s on 4 vCPUs (Intel Xeon 6975P-C).", "r²SCAN single point with band energies, 2 runs (8 atoms, 75 k-points): 5 s (bands at 57 k-points) and 7 s (bands at 10 k-points) on 4 vCPUs.", "r²SCAN+SOC single point with band energies (8 atoms, 75 k-points, bands at 9 k-points): 8 s on 4 vCPUs (Intel Xeon 6975P-C).", "Together these used 3.8 vCPU-minutes."]}}